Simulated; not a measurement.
{"material": "amorphous SiO₂/largely crystalline HfO₂ with an oxide layer of 75% Ga and 25% Ti", "family": "dipole layers between amorphous silica and largely crystalline hafnia", "design": {"dopant": "Ga", "codopant": "Ti", "share": 25}, "added_cations_1e14_per_cm2": {"Ga": 5.44, "Ti": 1.81}, "method": "Learned potentials made this structure. NEP89 quenched the two films, and PET-MAD relaxed them, and then, with every mass set to 25 u, melted the middle of the stack at 5000 K, held it at 3200 K for 4.5 ps, cooled it to 1400 K in 9 ps and then to 100 K, and relaxed it. r²SCAN at 500 eV (PAW, Γ point, dipole correction) then relaxed it for up to 12 steps, towards 0.12 eV/Å. Atoms tagged 0 stayed where the potentials put them, and those tagged 2 moved as one body. The undoped stacks' and crystalline oxides' values were calculated beforehand in the DFT code, with the same PAW files. A threshold shift is the vacuum step of a blank, which is the same stack with a layer of HfO₂, less this stack's.", "check_against_measurements": "This method missed its check: for six elements, differences between mean shifts were 0.32 V off, where 0.25 was allowed and predicting no change gives 0.44. That supports a large change's direction, and not its size. The other quantities are unchecked. No measured shift was compared for Ga. Measured with Ti alone, in other stacks: about +0.25 V for 1 nm of its oxide (Maeng et al., Applied Physics Letters 96, 082905, 2010).", "limits": "There is no silicon channel, gate metal or fixed charge, and the layer was put at the interface by hand. The potentials have no explicit long-range electrostatics. PET-MAD's energies favour large dipoles more than r²SCAN's do, so it probably exaggerates differences between layers. The slab's free faces can set its gap. The melt's height is fixed by an assumed volume for each oxide, which the added thickness mostly repeats.", "note": "This is one small glass. Its step scatters from glass to glass by 0.6 to 1.2 V, depending on the layer, so only the mean of many is a prediction. A state's shares are as the DFT code divides it among the atoms, and another division would give other shares.", "zero_of_the_shifts": "The blank only adds HfO₂ to HfO₂, which should shift nothing, yet its vacuum step lies 0.26 ± 0.05 V from that of the stack with no layer, for an unknown cause. So the zero of these shifts is unsure by about that much, and those from the blank were mostly more negative than the measured ones.", "threshold_shift_of_all_cells_V": {"mean": 0.077, "standard_error": 0.066, "cells": 128, "mean_from_the_stack_with_no_layer": 0.342}, "r2SCAN": {"vacuum_step_hafnia_less_silica_eV": -1.38, "slab_gap_eV": 3.473, "highest_filled_state_shares": {"O": 0.94, "Si": 0.0, "Hf": 0.06, "Ga": 0.0, "Ti": 0.0}, "lowest_empty_state_shares": {"O": 0.24, "Si": 0.0, "Hf": 0.09, "Ga": 0.0, "Ti": 0.67}, "threshold_shift_V": 0.404, "largest_force_left_eV_per_angstrom": 0.076, "dopants": {"Ga": {"effective_coordination_number": 4.48, "oxygen_bond_angstrom": 1.908, "share_of_its_oxygens_on_Si": 0.18, "share_of_its_oxygens_on_Hf": 0.71}, "Ti": {"effective_coordination_number": 5.0, "oxygen_bond_angstrom": 1.925, "share_of_its_oxygens_on_Si": 0.09, "share_of_its_oxygens_on_Hf": 0.82}}, "Si_O_Si_bridges": 45, "oxygens_on_one_Si": 6, "O_O_bonds": 0}, "structure_from_the_learned_potentials": {"cell_angstrom": [10.5, 10.5, 29.0], "elements": "O O O O O O Si O Si Si Si O O O O O Si Si Si O O O O O O Si Si Si O O O Si O O O O Si O O O O Si O O O O Si Si O O Si Si O O Si O O O O O Si Si Si Si O O O Si O O O Si O O Hf O O Hf O Hf O O O Hf O Hf O O O O Hf O Hf Hf Hf Hf O O O O O O Hf O O O Hf O Hf O O O O Hf O O Hf Hf O O O Hf O O Hf O Hf O O O Hf Hf O O O Hf Hf O O O O Hf O O O Ga Ga Ti O Ga O Ga Ti O O O O O O O O O Ga Ga O", "tags": "101110011011010001010010011000100001011110010000100011110011111001010101211122122221221112212111211211222111121122221212211221122111221221112221111111111111111111111", "positions_angstrom": [[7.674, 2.634, 9.936], [5.072, 6.774, 6.668], [5.545, 6.076, 10.167], [7.815, 4.456, 11.802], [1.194, 8.124, 11.989], [7.881, 7.636, 6.331], [1.552, 8.604, 6.673], [5.727, 8.662, 10.85], [4.098, 5.358, 10.02], [4.148, 9.952, 6.506], [8.235, 0.212, 11.956], [3.081, 6.119, 11.058], [2.979, 3.093, 6.575], [3.453, 1.994, 12.604], [3.766, 5.393, 8.398], [9.77, 1.144, 8.762], [4.413, 2.364, 6.807], [4.33, 9.478, 11.082], [8.202, 1.289, 9.166], [4.088, 3.831, 10.59], [1.189, 4.68, 8.157], [5.832, 3.13, 6.499], [1.545, 0.187, 12.577], [2.469, 7.542, 7.538], [9.342, 5.638, 5.61], [2.118, 7.403, 10.834], [3.009, 0.544, 13.173], [9.357, 4.074, 6.056], [6.7, 7.83, 8.522], [0.802, 9.751, 7.537], [1.112, 6.858, 9.734], [0.252, 5.694, 9.018], [4.373, 0.968, 5.958], [9.897, 6.681, 8.017], [2.63, 5.498, 6.075], [7.895, 6.938, 10.843], [3.447, 0.871, 8.96], [8.354, 1.82, 12.268], [0.648, 9.93, 10.164], [5.906, 2.763, 12.095], [10.325, 6.86, 15.602], [7.42, 2.819, 6.778], [1.883, 1.278, 8.776], [3.971, 4.467, 13.098], [0.444, 3.66, 5.968], [4.423, 2.023, 8.395], [1.805, 4.212, 6.7], [0.62, 0.262, 8.776], [7.145, 10.167, 13.04], [3.784, 10.035, 8.098], [9.432, 7.019, 6.477], [6.34, 7.835, 6.945], [3.162, 8.57, 10.428], [9.786, 5.111, 10.185], [6.492, 7.396, 10.097], [4.095, 6.153, 15.109], [8.34, 2.939, 5.37], [7.462, 1.465, 7.712], [3.372, 3.441, 15.368], [4.074, 0.45, 10.405], [4.353, 3.248, 12.098], [8.817, 5.663, 11.404], [3.337, 4.834, 14.549], [3.541, 6.37, 7.123], [8.438, 3.956, 7.454], [7.904, 0.124, 10.316], [2.795, 9.296, 5.8], [7.42, 2.935, 11.515], [5.598, 9.187, 6.38], [9.596, 9.877, 12.25], [0.24, 7.899, 5.934], [0.616, 9.645, 11.758], [7.807, 3.088, 21.611], [2.228, 6.604, 17.712], [1.201, 6.713, 19.347], [3.965, 2.583, 18.378], [7.806, 10.089, 21.612], [3.968, 1.334, 22.109], [2.16, 8.563, 15.52], [1.303, 6.583, 23.204], [7.85, 1.336, 23.569], [10.335, 6.585, 21.81], [10.334, 3.085, 21.812], [8.448, 2.965, 19.354], [2.598, 4.834, 23.58], [1.303, 3.083, 23.204], [1.647, 2.915, 17.441], [1.116, 4.781, 19.677], [9.468, 1.303, 20.023], [7.85, 4.835, 23.567], [6.558, 3.082, 23.198], [3.639, 8.221, 19.995], [9.22, 4.834, 22.096], [2.292, 3.241, 19.369], [5.956, 6.484, 16.008], [6.576, 10.182, 19.679], [0.157, 1.334, 23.625], [5.725, 2.852, 16.636], [2.891, 10.426, 17.33], [5.411, 1.333, 23.63], [8.933, 4.838, 20.016], [2.959, 0.523, 14.815], [1.304, 10.082, 23.205], [0.156, 4.835, 23.626], [2.557, 6.587, 21.623], [6.66, 2.121, 19.411], [8.035, 6.603, 19.371], [6.323, 5.552, 19.632], [5.558, 3.832, 18.606], [10.333, 10.083, 21.813], [4.658, 0.12, 19.374], [9.164, 2.253, 17.447], [5.081, 10.083, 21.817], [6.557, 6.582, 23.198], [2.598, 1.337, 23.581], [5.41, 8.332, 23.63], [4.139, 9.152, 15.915], [9.22, 1.334, 22.097], [8.34, 9.265, 15.689], [2.555, 3.088, 21.621], [7.808, 6.587, 21.611], [4.812, 6.859, 19.085], [6.383, 8.189, 19.602], [2.598, 8.336, 23.578], [3.97, 8.333, 22.107], [8.063, 10.29, 18.334], [3.949, 1.912, 16.458], [5.41, 4.833, 23.629], [7.85, 8.335, 23.566], [7.01, 5.02, 15.207], [10.022, 9.952, 19.339], [7.62, 3.321, 16.047], [0.156, 8.332, 23.626], [5.081, 3.083, 21.817], [7.586, 7.041, 17.316], [6.557, 10.082, 23.199], [9.221, 8.333, 22.096], [9.03, 8.418, 20.063], [7.561, 4.128, 17.879], [9.963, 6.846, 18.374], [5.082, 6.582, 21.815], [3.968, 4.833, 22.108], [2.555, 10.09, 21.622], [3.906, 4.74, 19.849], [1.256, 8.933, 19.466], [1.697, 6.819, 15.979], [9.213, 7.812, 16.763], [6.895, 10.072, 14.855], [10.316, 9.498, 17.31], [8.939, 0.404, 16.616], [5.296, 0.299, 15.866], [0.214, 2.717, 16.412], [2.861, 10.107, 19.376], [0.166, 0.957, 15.732], [9.716, 3.884, 15.33], [5.821, 8.412, 14.992], [1.736, 5.421, 14.643], [4.05, 9.847, 12.672], [1.964, 1.151, 19.656], [5.058, 5.47, 17.479], [9.678, 5.943, 12.752], [4.748, 8.008, 17.36], [1.352, 10.138, 16.213], [10.236, 5.414, 14.389], [7.719, 1.277, 15.421]]}, "structure_after_r2SCAN": {"cell_angstrom": [10.5, 10.5, 29.0], "elements": "O O O O O O Si O Si Si Si O O O O O Si Si Si O O O O O O Si Si Si O O O Si O O O O Si O O O O Si O O O O Si Si O O Si Si O O Si O O O O O Si Si Si Si O O O Si O O O Si O O Hf O O Hf O Hf O O O Hf O Hf O O O O Hf O Hf Hf Hf Hf O O O O O O Hf O O O Hf O Hf O O O O Hf O O Hf Hf O O O Hf O O Hf O Hf O O O Hf Hf O O O Hf Hf O O O O Hf O O O Ga Ga Ti O Ga O Ga Ti O O O O O O O O O Ga Ga O", "tags": "101110011011010001010010011000100001011110010000100011110011111001010101211122122221221112212111211211222111121122221212211221122111221221112221111111111111111111111", "positions_angstrom": [[7.716, 2.654, 9.898], [5.072, 6.774, 6.668], [5.541, 6.096, 10.172], [7.857, 4.452, 11.791], [1.267, 8.134, 11.992], [7.881, 7.636, 6.331], [1.552, 8.604, 6.673], [5.777, 8.665, 10.83], [4.12, 5.346, 10.0], [4.148, 9.952, 6.506], [8.314, 0.217, 11.871], [3.05, 6.039, 11.03], [2.979, 3.093, 6.575], [3.508, 2.034, 12.452], [3.766, 5.393, 8.398], [9.77, 1.144, 8.762], [4.413, 2.364, 6.807], [4.368, 9.442, 11.047], [8.202, 1.289, 9.166], [4.199, 3.797, 10.473], [1.189, 4.68, 8.157], [5.832, 3.13, 6.499], [1.605, 0.228, 12.449], [2.469, 7.542, 7.538], [9.342, 5.638, 5.61], [2.14, 7.368, 10.83], [3.07, 0.59, 13.02], [9.357, 4.074, 6.056], [6.7, 7.83, 8.522], [0.802, 9.751, 7.537], [1.084, 6.858, 9.759], [0.252, 5.694, 9.018], [4.373, 0.968, 5.958], [9.897, 6.681, 8.017], [2.63, 5.498, 6.075], [7.912, 6.923, 10.789], [3.447, 0.871, 8.96], [8.492, 1.821, 12.179], [0.676, 9.881, 10.124], [6.005, 2.665, 12.022], [10.564, 6.883, 15.277], [7.42, 2.819, 6.778], [1.883, 1.278, 8.776], [4.224, 4.504, 12.916], [0.444, 3.66, 5.968], [4.423, 2.023, 8.395], [1.805, 4.212, 6.7], [0.62, 0.262, 8.776], [7.144, 10.177, 12.832], [3.784, 10.035, 8.098], [9.432, 7.019, 6.477], [6.34, 7.835, 6.945], [3.228, 8.49, 10.406], [9.761, 5.048, 10.11], [6.507, 7.39, 10.084], [4.202, 6.254, 14.853], [8.34, 2.939, 5.37], [7.462, 1.465, 7.712], [3.602, 3.496, 15.155], [4.076, 0.414, 10.387], [4.486, 3.228, 11.971], [8.836, 5.656, 11.327], [3.524, 4.871, 14.329], [3.541, 6.37, 7.123], [8.438, 3.956, 7.454], [7.923, 0.104, 10.263], [2.795, 9.296, 5.8], [7.511, 2.927, 11.479], [5.598, 9.187, 6.38], [9.651, 9.871, 12.213], [0.24, 7.899, 5.934], [0.667, 9.634, 11.718], [8.08, 3.079, 21.201], [2.459, 6.601, 17.354], [1.42, 6.692, 18.974], [4.176, 2.555, 18.085], [8.08, 10.08, 21.202], [4.242, 1.325, 21.698], [2.348, 8.584, 15.141], [1.576, 6.574, 22.793], [8.124, 1.327, 23.158], [10.608, 6.576, 21.4], [10.607, 3.076, 21.402], [8.678, 2.957, 18.97], [2.871, 4.825, 23.17], [1.576, 3.074, 22.794], [1.846, 2.831, 17.08], [1.35, 4.758, 19.306], [9.715, 1.312, 19.629], [8.123, 4.827, 23.156], [6.831, 3.074, 22.788], [3.901, 8.223, 19.606], [9.494, 4.826, 21.686], [2.48, 3.196, 19.0], [6.193, 6.465, 15.668], [6.794, 10.158, 19.309], [0.43, 1.325, 23.214], [5.933, 2.791, 16.316], [3.091, 10.348, 17.022], [5.684, 1.324, 23.219], [9.192, 4.833, 19.613], [3.041, 0.632, 14.645], [1.577, 10.074, 22.794], [0.43, 4.826, 23.216], [2.83, 6.578, 21.212], [6.892, 2.117, 19.045], [8.276, 6.588, 18.988], [6.572, 5.526, 19.251], [5.781, 3.805, 18.256], [10.606, 10.074, 21.403], [4.874, 0.127, 19.014], [9.38, 2.219, 17.08], [5.354, 10.075, 21.406], [6.83, 6.574, 22.787], [2.871, 1.328, 23.171], [5.683, 8.324, 23.219], [4.325, 9.064, 15.582], [9.494, 1.325, 21.686], [8.547, 9.237, 15.385], [2.829, 3.079, 21.211], [8.081, 6.579, 21.201], [5.042, 6.815, 18.731], [6.632, 8.172, 19.231], [2.871, 8.327, 23.168], [4.243, 8.324, 21.697], [8.295, 10.28, 17.979], [4.135, 1.896, 16.178], [5.684, 4.825, 23.219], [8.123, 8.326, 23.156], [7.163, 4.967, 14.839], [10.292, 9.963, 18.972], [7.805, 3.291, 15.698], [0.429, 8.324, 23.216], [5.355, 3.075, 21.406], [7.804, 7.013, 16.932], [6.831, 10.074, 22.788], [9.494, 8.325, 21.686], [9.303, 8.408, 19.662], [7.79, 4.111, 17.505], [10.188, 6.824, 17.983], [5.355, 6.574, 21.405], [4.242, 4.824, 21.698], [2.829, 10.081, 21.212], [4.146, 4.745, 19.472], [1.496, 8.887, 19.116], [1.94, 6.842, 15.621], [9.442, 7.816, 16.42], [7.043, 10.045, 14.64], [10.568, 9.508, 16.963], [9.16, 0.385, 16.269], [5.449, 0.237, 15.557], [0.411, 2.678, 16.038], [3.074, 10.075, 19.012], [0.335, 0.936, 15.34], [9.904, 3.862, 14.996], [6.032, 8.364, 14.678], [1.914, 5.389, 14.329], [4.093, 9.839, 12.629], [2.091, 1.1, 19.261], [5.295, 5.436, 17.114], [9.773, 5.995, 12.585], [4.981, 7.966, 17.018], [1.574, 10.17, 15.853], [10.441, 5.408, 14.144], [7.887, 1.241, 15.116]]}, "run_times": ["melt and quench of 2 cells with the learned potential PET-MAD, 64 runs (165 atoms): 2,139 to 5,651 s each on 4 vCPUs (AMD EPYC, Intel Xeon).", "r²SCAN relaxation, 128 runs (165 atoms): 107 to 778 s each on 16 vCPUs (AMD EPYC, Intel Xeon).", "HSE06 single point, 4 runs (165 atoms): 545 to 797 s each on 16 vCPUs (AMD EPYC)."]}